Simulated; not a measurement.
{"material": "amorphous Si₅₅Ca₃₆Mg₉ oxide", "family": "silicate glasses and oxynitrides", "design": {"base": "Si", "second": "Mg", "second_percent": 9, "third": "Ca", "third_percent": 36, "fourth": null, "fourth_percent": 0, "nitrogen": 0}, "nominal_atomic_percent": {"Ca": 14.12, "Mg": 3.53, "O": 60.78, "Si": 21.57}, "method": "One cell of this glass, which learned potentials quenched from the melt and DFT then relaxed. One cell's values scatter about the glass's. Springs kept the hot anions from pairing. So fast a quench leaves more disorder than a real glass has, and the composition may really crystallise or unmix. VASP then calculated the cells in r²SCAN+rVV10 at one k-point, without spin. A learned potential proposes how the ions follow a strain or a field, and directions in which it slides are pinned. That can leave one cell's modulus a fifth too high. The moduli are Voigt's averages, an upper bound. Neighbours are counted within 1.32 times the cation's usual distance to its three nearest anions, and their means are over the cations. The mean bond length averages each kind of bond's median. The formation energy is from the elements' crystals and molecules, with no correction. The electrons' responses are plain r²SCAN's. The spectrum is of independent electrons on a finer mesh, with the empty bands raised by HSE06's shift. Tauc's line is fitted where α is 30,000 to 200,000 per cm, and no gap is given where it ends well below the cells' lowest transitions. The index is at 633 nm, from ε∞ in a finite field, with that spectrum's dispersion.", "check_against_measurements": {"summary": "Against measurements on dense films and bulk glasses of oxides and oxynitrides, this method's mean error, and its root-mean-square error in a change, were: density 1% low and 5% (45 cases); Young's modulus 18% low and 21% (29 cases); index 1% high and 3% (34 cases); dielectric constant κ 3% low and 37% (76 cases); Tauc gap 13% low and 23% (31 cases, and 1 with no value). Over amorphous materials of all sorts, they were 1% high and 2% for 50 bond lengths, and 1% high and 13% for 53 coordination numbers. No formation energy or thermal conductivity was compared.", "properties": {"density": {"bar": "met", "least_change_taken_as_resolved": "12%"}, "Young's modulus": {"bar": "missed, with an error in a change of 21% (23% among films), against a bar of 11% and 64% for predicting no change", "least_change_taken_as_resolved": "26%"}, "refractive index": {"bar": "missed, with an error in a change of 4.1% among films, against a bar of 3.5% and 19% for predicting no change", "least_change_taken_as_resolved": "7%"}, "dielectric constant κ": {"bar": "missed, with an error in a change of 37% (45% among films), against a bar of 15% and 90% for predicting no change", "least_change_taken_as_resolved": "57%"}, "Tauc gap": {"bar": "missed, with an error in a change of 23%, against a bar of 9% and 39% for predicting no change", "least_change_taken_as_resolved": "26%"}, "mean bond length": {"bar": "missed, with an error in a change of 2.7% among films, against a bar of 2% and 22% for predicting no change", "least_change_taken_as_resolved": "4%"}, "mean coordination number": {"bar": "missed, with an error in a change of 13% (15% among films), against a bar of 10% and 69% for predicting no change", "least_change_taken_as_resolved": "17%"}}}, "atoms_in_the_cell": {"Ca": 14, "Mg": 4, "O": 62, "Si": 22}, "density_g_per_cm3": 2.757, "youngs_modulus_gpa": 69.279, "mean_coordination": 4.75, "mean_bond_length_angstrom": 1.991, "formation_energy_ev_per_atom": -3.154, "static_dielectric_constant": 7.428, "refractive_index": 1.615, "tauc_gap_ev": 6.513, "bulk_modulus_gpa": 58.259, "shear_modulus_gpa": 26.609, "electronic_dielectric_constant": 2.568, "hse06_gap_between_levels_at_gamma_ev": 5.703, "failures": [], "structure_from_the_learned_potential": {"cubic_cell_side_angstrom": 11.13, "positions_angstrom": {"Ca": [[8.738, 4.533, 4.866], [7.494, 1.893, 2.943], [2.909, 5.146, 2.827], [0.366, 5.991, 10.789], [5.531, 6.266, 10.696], [7.589, 10.452, 6.041], [5.505, 7.818, 4.39], [10.517, 6.73, 7.592], [9.381, 9.77, 2.569], [10.932, 3.81, 2.093], [1.321, 10.539, 4.46], [10.276, 0.76, 7.415], [5.415, 2.804, 6.009], [0.404, 6.71, 3.941]], "Mg": [[4.599, 8.493, 8.394], [4.726, 0.096, 7.868], [3.667, 1.787, 3.442], [6.883, 6.373, 7.552]], "O": [[8.432, 10.908, 8.132], [9.689, 5.648, 2.682], [5.011, 6.005, 3.084], [8.927, 7.58, 0.878], [9.783, 6.707, 5.343], [7.604, 11.038, 1.745], [7.336, 7.619, 5.97], [3.292, 9.935, 7.902], [7.623, 3.098, 6.532], [0.612, 8.889, 3.005], [5.605, 3.409, 10.079], [8.17, 9.23, 10.172], [3.141, 3.056, 4.829], [6.072, 9.948, 4.226], [2.926, 2.731, 2.043], [3.659, 4.426, 8.766], [5.41, 4.97, 6.691], [0.917, 2.082, 0.537], [6.817, 0.266, 10.303], [9.926, 4.368, 0.097], [5.685, 1.571, 1.055], [10.067, 3.203, 7.361], [5.479, 0.395, 6.16], [0.658, 1.891, 4.86], [8.023, 7.477, 3.406], [8.584, 5.369, 7.344], [8.22, 3.526, 9.219], [6.088, 9.791, 8.412], [7.433, 6.766, 9.738], [3.035, 8.796, 1.683], [9.166, 9.264, 4.852], [1.837, 4.502, 0.611], [4.479, 1.971, 8.147], [3.221, 2.479, 10.483], [7.163, 5.862, 1.567], [1.118, 9.028, 8.903], [2.871, 6.035, 6.981], [10.023, 7.338, 9.629], [4.313, 8.059, 6.252], [2.633, 6.901, 4.452], [1.339, 6.711, 1.799], [6.919, 4.101, 3.589], [1.638, 8.267, 6.466], [9.299, 0.894, 5.411], [0.646, 2.314, 8.983], [0.971, 4.413, 4.116], [4.331, 8.195, 10.499], [2.746, 10.301, 10.722], [0.292, 11.128, 10.125], [7.678, 3.081, 0.602], [9.565, 2.769, 3.583], [5.068, 6.61, 8.509], [3.515, 11.091, 4.233], [1.398, 3.548, 6.719], [5.137, 10.188, 0.907], [5.367, 4.15, 1.358], [0.402, 5.046, 8.679], [10.645, 0.35, 3.176], [0.736, 8.821, 0.355], [9.68, 1.844, 10.55], [5.539, 1.487, 3.917], [0.935, 10.716, 6.767]], "Si": [[8.628, 7.672, 10.319], [0.416, 3.629, 7.989], [6.13, 5.017, 2.557], [2.925, 7.317, 5.962], [8.518, 3.784, 7.647], [8.616, 7.776, 4.98], [3.86, 9.35, 0.368], [8.912, 3.297, 10.654], [0.129, 1.584, 10.359], [5.11, 0.035, 4.615], [1.464, 8.311, 1.766], [6.384, 0.084, 0.733], [8.529, 6.576, 2.103], [7.415, 10.313, 9.215], [4.198, 3.001, 9.301], [2.319, 2.982, 0.603], [1.574, 3.269, 5.12], [1.243, 9.824, 10.313], [10.269, 1.464, 4.267], [6.057, 3.001, 0.426], [1.785, 9.583, 7.49], [4.244, 5.483, 7.658]]}}, "structure_relaxed_by_dft": {"cubic_cell_side_angstrom": 11.095, "positions_angstrom": {"Ca": [[8.754, 4.507, 4.844], [7.483, 1.883, 2.957], [2.923, 5.138, 2.812], [0.4, 5.978, 10.748], [5.482, 6.233, 10.69], [7.579, 10.372, 5.98], [5.487, 7.785, 4.374], [10.437, 6.733, 7.602], [9.4, 9.758, 2.486], [10.943, 3.834, 2.083], [1.303, 10.48, 4.459], [10.214, 0.811, 7.354], [5.402, 2.789, 5.977], [0.42, 6.698, 3.966]], "Mg": [[4.568, 8.46, 8.383], [4.726, 0.092, 7.834], [3.648, 1.772, 3.426], [6.845, 6.397, 7.561]], "O": [[8.411, 10.854, 8.07], [9.699, 5.654, 2.687], [5.011, 6.012, 3.045], [8.871, 7.607, 0.936], [9.753, 6.671, 5.353], [7.602, 11.025, 1.727], [7.343, 7.688, 6.017], [3.278, 9.92, 7.872], [7.597, 3.078, 6.504], [0.619, 8.841, 3.011], [5.568, 3.421, 10.054], [8.154, 9.238, 10.17], [3.156, 3.053, 4.814], [6.057, 9.896, 4.165], [2.871, 2.722, 2.05], [3.601, 4.391, 8.731], [5.346, 4.95, 6.646], [0.899, 2.074, 0.532], [6.81, 0.312, 10.248], [9.903, 4.349, 0.104], [5.632, 1.547, 1.048], [10.033, 3.245, 7.303], [5.488, 0.359, 6.128], [0.667, 1.889, 4.846], [7.914, 7.332, 3.462], [8.511, 5.379, 7.343], [8.192, 3.51, 9.195], [6.058, 9.75, 8.419], [7.381, 6.777, 9.761], [3.04, 8.772, 1.696], [9.165, 9.211, 4.736], [1.875, 4.487, 0.542], [4.487, 1.964, 8.101], [3.217, 2.413, 10.443], [7.167, 5.793, 1.536], [1.126, 8.972, 8.87], [2.827, 6.063, 6.993], [9.982, 7.326, 9.648], [4.322, 8.041, 6.256], [2.667, 6.879, 4.432], [1.356, 6.664, 1.808], [6.906, 4.091, 3.603], [1.639, 8.295, 6.392], [9.259, 0.885, 5.329], [0.61, 2.314, 8.954], [0.972, 4.419, 4.131], [4.261, 8.137, 10.46], [2.737, 10.281, 10.699], [0.284, 11.078, 10.083], [7.636, 3.063, 0.615], [9.564, 2.768, 3.521], [5.036, 6.567, 8.504], [3.496, 11.039, 4.221], [1.424, 3.524, 6.718], [5.16, 10.119, 0.863], [5.324, 4.112, 1.387], [0.396, 5.059, 8.647], [10.672, 0.348, 3.125], [0.741, 8.783, 0.367], [9.621, 1.81, 10.533], [5.519, 1.473, 3.892], [0.898, 10.712, 6.769]], "Si": [[8.587, 7.676, 10.336], [0.416, 3.637, 7.963], [6.122, 4.994, 2.552], [2.926, 7.317, 5.942], [8.472, 3.789, 7.623], [8.591, 7.739, 4.969], [3.847, 9.314, 0.366], [8.875, 3.278, 10.636], [0.106, 1.568, 10.325], [5.098, 0.014, 4.582], [1.477, 8.266, 1.774], [6.379, 0.089, 0.713], [8.498, 6.538, 2.118], [7.398, 10.293, 9.183], [4.176, 2.979, 9.264], [2.314, 2.954, 0.584], [1.588, 3.263, 5.115], [1.24, 9.781, 10.28], [10.264, 1.461, 4.207], [6.016, 2.982, 0.433], [1.77, 9.576, 7.463], [4.197, 5.459, 7.638]]}}, "run_times": ["melt and quench on the learned potential PET-MAD-S 1.6, 6 runs (97 to 102 atoms): 3,688 to 5,513 s each on 4 vCPUs (Intel Xeon).", "r²SCAN+rVV10 relaxation in VASP, 6 runs (97 to 102 atoms): 256 to 599 s each on 16 vCPUs (AMD EPYC, Intel Xeon).", "r²SCAN response to a field in VASP, 4 runs (97 to 102 atoms): 799 to 5,297 s each on 16 vCPUs (AMD EPYC, Intel Xeon).", "r²SCAN+rVV10 force constants in VASP, 4 runs (97 to 102 atoms): 527 to 873 s each on 16 vCPUs (AMD EPYC, Intel Xeon).", "r²SCAN+rVV10 elastic constants in VASP, 6 runs (97 to 102 atoms): 700 to 1,202 s each on 16 vCPUs (AMD EPYC, Intel Xeon).", "HSE06 levels in VASP, 4 runs (97 to 102 atoms): 145 to 299 s each on 16 vCPUs (AMD EPYC, Intel Xeon).", "r²SCAN optical spectrum in VASP, 4 runs (97 to 102 atoms): 376 to 685 s each on 16 vCPUs (AMD EPYC, Intel Xeon)."]}